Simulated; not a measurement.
{"film": "amorphous In–Ga–Zn oxide (In:Ga:Zn = 2:1:1)", "defect": "two H in an oxygen vacancy", "method": "Plane-wave PAW DFT in VASP 6.6.1, with the potentials In_d, Ga_d_GW, Zn, O and H, at 450 eV, in a periodic amorphous cell of about 72 metal atoms, made self-consistent at the one k-point (¼, ¼, ¼). Each run begins with a rough one in PBEsol, which in a charged cell gives a BRMIX warning, as it starts from neutral atoms. Every run is a single point at a structure that r²SCAN relaxed in our DFT code, in a cell that a learned potential had quenched. A defect's structure is a minimum from a search about one site. It needn't be the lowest there, nor its charge the stable one. The cell has one defect for about 100 O, and a uniform background cancels any charge. Its O are matched to the perfect film's by the least movement, which also names any vacant site, and a distance from the defect is from the nearest of that site and its H. r²SCAN and LAK are meta-GGAs, and HSE06 is a screened hybrid. A shift is a core electron's binding energy, as XPS sees it, less its element's mean in the perfect cell. An initial-state shift has no hole, and is that of the depth of r²SCAN's 1s level, for the metals too. A shift with the hole comes from the cost in total energy of taking an electron from one atom's O 1s, In 3d, Ga 2p or Zn 2p shell and out of the cell, while the valence electrons relax, without spin, and the atoms and the other core electrons are held. That cost less the 1s level's depth is set against its mean over eight O, or two atoms of that metal, drawn at random from the perfect cell, and the difference is added to the initial-state shift. A defect's cell is aligned with the perfect one on the levels of the half of the atoms that lie furthest from the defect. The atoms described are any hydroxyl's O, the nearest metal to any H on metal and, where electrons are trapped, the nearby metal or pair of metals whose spheres gain most s electrons in r²SCAN. Beside an H, those must also match the metals that hold the electrons in our DFT code. If that leaves no O or no metal, the most changed one is added, which is that within 4 Å whose 1s level the defect moves most, up or down. In, Ga and Zn count as bonded to O within 2.65, 2.35 and 2.5 Å, and to H within 2.45, 2.2 and 2.25, and H to O within 1.3.", "film's_making": "The film is modelled by 8 cubic, periodic and stoichiometric cells of 171 atoms, with no surface and no hydrogen of their own. A learned potential cooled each from a melt, at 10 K/ps from 1,900 to 700 K, at no pressure. r²SCAN relaxed the cells to zero pressure, though a cube keeps a shear stress of about 1 GPa, and aged them: it put a vacancy (neutral, and +2) or a proton at each O, or a hydride beside each metal atom, relaxed, undid that and relaxed again, and kept any form that was over 0.04 eV lower with no O–O or metal–metal bond. A wider search can still find lower ones. A sputtered or ALD film isn't made so, and its structure may differ.", "known_errors": "An initial-state shift can have the wrong sign beside a defect: in our first 450 or so defects, r²SCAN's hole added 0.4 to 1.0 eV at a hydroxyl, and took 0.3 to 1.0 eV from a metal with trapped electrons, 0.2 ± 0.1 from a hydride's metal and 0.1 ± 0.2 from an O beside a vacancy. Beside a charged defect that was alone, with no free carriers, the shifts would be roughly 0.2 eV higher for each positive charge and lower for each negative one, which can be 100% of them, and that isn't added. The few drawn atoms leave the zero of the shifts with a hole unsure by about 0.04 eV, or 8% of a shift of 0.5 eV. In five defects' cells, a cutoff of 600 eV or four k-points moved r²SCAN's shifts by at most 0.01 eV, or 2% of their mean size. Between gases, such shifts were within about 5% of those of PySCF with all electrons, though each metal had only two or three gases. No larger cell was tried, and no second code has repeated a film.", "lab_check": "Against hydroxyls' measured O 1s shifts in eight crystalline hydroxides and oxyhydroxides, r²SCAN's were 14% (0.16 eV) off on average, mostly too small, which passes our bar of 25%. LAK's and HSE06's were 12% off. In amorphous InGaZnO₄, ZnGa₂O₄ and ZnAl₂O₄, seven separations of O 1s from a metal's line, less the same in that metal's own oxide, were 92% (0.23 eV) off in r²SCAN, which misses that bar, though the sources themselves scatter by 0.1 to 0.3 eV. The shifts of metal–metal bonds in GaSe and InSe had the right sign and were 33% too small, but are too few for a test. No shift at a vacancy or a hydride was checked.", "series": "XPS shifts: pairs of H in oxygen vacancies in amorphous In–Ga–Zn oxide (In:Ga:Zn = 2:1:1)", "cell": {"name": "cell 3, site 146", "atoms_with_no_defect": "In36 Ga18 Zn18 O99", "side_Å": 13.0, "film's_density_g/cm³": 6.1}, "charge": "0", "hydrogen_is": "two H on metals", "metals_about_the_vacant_site_in_the_perfect_film": "InGaZn", "atoms_within_4_Å_of_the_defect_or_described_below,_by_their_numbers_in_this_cell,_xyz_in_Å": "the vacant site: -0.32 -0.16 -1.26; H 170: 0.00 0.00 0.00; H 171: 0.03 0.34 -2.23; Zn 64: 1.20 0.03 -1.12; Ga 46: -0.83 -1.30 0.36; In 4: -0.83 1.94 -1.71; O 102: -1.59 -1.98 -1.29; O 141: -0.25 0.01 2.27; O 112: -0.31 2.33 0.40; O 136: -0.94 1.80 -4.01; O 83: 0.07 -1.32 -4.23; O 128: 0.53 -2.40 0.99; Ga 44: -1.23 -2.01 -3.10; O 161: -2.70 1.25 -1.29; O 147: 1.11 2.89 -2.06; Ga 42: 0.89 1.85 -4.40; O 84: 2.33 0.99 -3.67; O 90: 2.24 -1.38 -1.92; In 19: 1.01 1.66 2.11; O 135: 2.84 0.91 -0.62; O 159: -2.48 -1.51 1.17; In 9: 2.21 -1.19 -4.07; Zn 66: -2.02 0.47 -4.95; O 76: -2.72 -1.16 -3.83; In 1: 0.86 -1.63 3.00; O 73: 2.88 0.57 2.06; Zn 70: 1.76 -3.14 -1.61; Zn 62: -3.68 0.28 -2.69; In 34: 3.24 2.34 -2.18; O 131: -1.51 3.92 -2.31", "atoms": [{"line": "O 1s of atom 141", "is": "the most changed O within 4 Å", "neighbours_(and_how_many_O_each_metal_has)": "In at 2.09 Å (5 O), In at 2.11 Å (5 O), In at 2.19 Å (6 O); H at 2.28 Å", "from_the_defect_Å": 2.28, "in_the_perfect_film": "Ga at 1.99 Å (5 O), In at 2.12 Å (5 O), In at 2.12 Å (5 O), In at 2.44 Å (6 O)", "moved_from_there_Å": 0.38, "initial-state_shift_in_r²SCAN_eV": -0.37, "of_which_the_change_from_the_perfect_film_eV": -0.6, "shift_with_the_hole_eV": {"r²SCAN": -0.5, "LAK": -0.54, "HSE06": -0.5}}, {"line": "Ga 2p of atom 46", "is": "the nearest metal to an H on metal", "neighbours": "O at 1.84, 1.86 and 1.94 Å; H at 1.58 Å; nearest metal Zn at 2.85 Å", "from_the_defect_Å": 1.58, "in_the_perfect_film": "O at 1.84, 1.87, 1.92, 1.99 and 2.21 Å; nearest metal Zn at 2.94 Å", "moved_from_there_Å": 0.23, "initial-state_shift_in_r²SCAN_eV": 0.17, "of_which_the_change_from_the_perfect_film_eV": 0.01, "shift_with_the_hole_eV": {"r²SCAN": -0.07, "LAK": -0.06, "HSE06": -0.07}}, {"line": "Zn 2p of atom 64", "is": "the nearest metal to an H on metal", "neighbours": "O at 1.92 and 1.93 Å; H at 1.64 and 1.65 Å; nearest metal In at 2.85 Å", "from_the_defect_Å": 1.54, "in_the_perfect_film": "O at 1.86, 1.91, 1.98 and 2.11 Å; nearest metal Zn at 2.72 Å", "moved_from_there_Å": 0.55, "initial-state_shift_in_r²SCAN_eV": 0.97, "of_which_the_change_from_the_perfect_film_eV": 0.92, "shift_with_the_hole_eV": {"r²SCAN": 0.38, "LAK": 0.31, "HSE06": 0.38}}], "other_atoms_within_4_Å": {"columns": "the atom (and its neighbours), its distance from the defect in Å, its initial-state shift in r²SCAN, and the change in that from the perfect film, in eV", "rows": ["In 4 (5 O and 1 H, was 6 O) 1.89 -0.30 0.38", "O 102 (InGa2, was InGa2Zn) 2.22 0.18 0.00", "O 112 (In4) 2.39 -0.48 -0.08", "O 136 (InGaZn2, was InGaZn) 2.50 -0.14 0.07", "O 83 (In2Ga, was In2Ga2) 2.60 -0.16 -0.05", "O 128 (InGaZn, was InGaZn2) 2.65 -0.01 -0.31", "Ga 44 (4 O) 2.76 0.34 -0.08", "O 161 (InGaZn) 2.77 -0.28 0.25", "O 147 (In4) 2.78 -0.05 -0.06", "Ga 42 (4 O) 2.78 0.19 -0.02", "O 84 (In3Ga, was In2GaZn) 2.79 -0.01 -0.30", "O 90 (InZn3) 2.82 0.26 0.24", "In 19 (5 O) 2.87 -0.04 -0.21", "O 135 (InGaZn2) 3.04 -0.24 0.10", "O 159 (In2GaZn) 3.13 0.13 -0.07", "In 9 (6 O) 3.24 -0.61 0.00", "Zn 66 (4 O) 3.41 0.15 0.05", "O 76 (GaZn3) 3.52 0.46 -0.04", "In 1 (5 O) 3.52 -0.16 -0.40", "O 73 (InGa2) 3.59 0.07 -0.17", "Zn 70 (4 O) 3.65 0.47 0.40", "Zn 62 (4 O) 3.67 -0.22 -0.06", "In 34 (6 O) 3.78 -0.43 -0.28", "O 131 (In2Zn2) 3.90 0.01 -0.01"]}, "initial-state_shifts_in_r²SCAN_of_the_cell's_98_O": {"mean_change_from_the_perfect_film_of_the_15_within_4_Å_eV": -0.07, "greatest_eV": {"here": 0.92, "at_the_same_sites_in_the_perfect_film": 0.96}, "number_over_+0.8_eV": {"here": 1, "at_the_same_sites_in_the_perfect_film": 1}}, "mean_seconds_for_one_hole_on_16_vCPUs,_with_the_last_two_starting_from_r²SCAN's_orbitals": {"the start in PBEsol": 267, "r²SCAN": 438, "LAK": 495, "HSE06": 2754}, "run_times": ["r²SCAN ground state, with core levels and field gradients, in VASP, 2 runs (171 to 172 atoms): 623 to 663 s each on 16 vCPUs (Intel Xeon).", "single points with a core hole in r²SCAN, then LAK, then HSE06, in VASP, 3 runs (172 atoms): 3,860 to 4,019 s each on 16 vCPUs (AMD EPYC, Intel Xeon).", "LAK ground state, with core levels and field gradients, in VASP (172 atoms): 801 s on 16 vCPUs (AMD EPYC).", "HSE06 ground state, with core levels and field gradients, in VASP (172 atoms): 2,745 s on 16 vCPUs (Intel Xeon)."]}